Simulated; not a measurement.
{"step": "Al(CH3CH(CH2)CH3)2(Cp)* → Al(CH3CH(CH2)CH3)(Cp)* + CH3CH(CH2)CH3*", "abbreviations": {"CH3CH(CH2)CH3": "isobutyl, C4H9", "Cp": "cyclopentadienyl, C5H5"}, "face": "RuAl(110)", "about": "Part of a network of reactions for the thermal atomic layer deposition of RuAl on itself. The slab was cut from the crystal at rev-vdW-DF2's lattice (a = 2.993 Å), and is 6.3 Å thick, with its lowest 50% of atoms held and Al and Ru outermost. In rev-vdW-DF2 its surface energy is 42% above that of the lowest face that was tried, (100), at chemical potentials midway between those of the film's equilibria with its two neighbouring solids. In rev-vdW-DF2's tests of this slab with Cl, CO and an adatom, a finer k-mesh than the energies' moved an energy of adsorption by up to 0.007 eV (0.4%), a wider cell (where the site was the same) by 0.01 eV (0.6%), and more held layers by 0.05 eV (2.7%), where the percentages are of those energies' mean size. The clean slab has no moment in rev-vdW-DF2, but r²SCAN+rVV10 has a magnetic state that is 1 meV an atom lower, which isn't used.", "method": "Plane-wave PAW DFT in our DFT code. rev-vdW-DF2 made the structures and vibrations, from starts that learned potentials proposed, and r²SCAN+rVV10, optB88-vdW and RPBE are single points on those structures. optB88-vdW is close kin to rev-vdW-DF2, so their agreement shows little, and RPBE has no dispersion, so it binds large fragments too weakly. A star marks what is adsorbed. Each fragment is alone in its cell on a clean face, where a film that grows is crowded and rough. Energies are electronic, with no zero-point energy unless they say so. The slab is Al56Ru56, with its lowest 56 atoms held, in a cell of 1.77 nm² by 25 Å, with a dipole correction. Its k-mesh is 2×2 shifted for structures and 3×3 shifted for energies, which are extrapolated from a Gaussian smearing of 0.2 eV. Each energy had a search for lower electronic states. rev-vdW-DF2's also tested for a magnet, and the other methods have spin only where it found one. Wavenumbers are with the slab held still, so by the reduced mass the stretch of a bond to one of its atoms is too low, by up to about half where that atom is much the lighter. Reactants and products are each at their lowest found, and apart, from runs that aren't among those timed here. Free molecules and solids were relaxed in rev-vdW-DF2 too, in cells and meshes of their own, and each method has one cutoff for them and the slab. Atoms count as bonded within 1.22 times the sum of their covalent radii plus 0.1 Å, and hollows of different stacking aren't told apart.", "search": "The learned potential PET-MAD began 18 scans and 40 guesses with the bonds half made, and refined the lowest, which it also tried at 24 other places. Another learned potential climbed from 32 copies of the lowest tops. DFT tried 4 of the lowest paths, and a lower one may exist. Moves between sites and conformers are taken to be faster than the step. One calculator jumped between all these structures, which is the likely cause of any warning on its trajectory's energy.", "known_errors": ["Against 15 barriers of small molecules on Ru, Rh, Ir and NiAl, derived from measurements (three are those of functionals that match molecular beams, one of them RPBE), the mean absolute error was 0.41 eV (46% of the mean size) in rev-vdW-DF2, 0.50 (55%) in r²SCAN+rVV10, 0.35 (39%) in optB88-vdW and 0.16 (18%) in RPBE. On average rev-vdW-DF2 put the 7 from the gas 0.56 eV (77%) too low, the 5 splittings on the surface 0.29 eV (31%) too low and the 3 recombinations 0.28 eV (22%) too high. In rev-vdW-DF2, 29 differences between them of over 0.2 eV (0.87 on average) were 58% off, and 86% had the right sign. So rev-vdW-DF2 missed our pass mark (0.2 eV and 25%, with differences under 50% off and 85% right in sign). RPBE met it. Trends between faces are barely tested. No measured case had a halogen, a precursor or a large ligand, or was on Mo or a silicide.", "In all 26 whole reactions that were checked against tabulated enthalpies (of metal halides, carbonyls and RuO₄), all four methods put the way from the gaseous precursor to the film too far uphill, by a mean 1.6 to 1.9 eV a molecule (47% to 57% of the mean size). Their spread doesn't show this error, and how it's shared among the steps is unknown.", "A random 162 steps were searched again on PET-MAD alone, about three times as hard and from another seed. In rev-vdW-DF2 its top was over 0.1 eV lower (about 14% of a typical barrier) in 24, and that much higher in 11. Only 10 of the lower ones were converged saddles that lead to the products, and those were at most 0.5 eV lower.", "As a test of the program alone, VASP made r²SCAN+rVV10 single points on the same structures for 1099 steps of smaller fragments without spin. Its barriers differed from our DFT code's by a mean 0.004 eV (0.6% of their mean size), and by at most 0.03."], "outcome": "The top is a saddle that was converged on DFT's forces, with a negative curvature along its mode. DFT relaxations from its two sides gave the structures before and after it. Those could stop at 0.05 eV/Å, so either may be a shelf and no true minimum.", "top_above_the_reactants_eV": {"r²SCAN+rVV10": 0.7, "optB88-vdW": 0.61, "RPBE": 0.54}, "top_above_the_free_molecule_eV": {"rev-vdW-DF2": -2.83, "r²SCAN+rVV10": -3.16, "optB88-vdW": -2.63, "RPBE": -0.09, "range": "3.07 eV, 141% of their mean size (0.53 eV without RPBE)", "signs": "agree"}, "reaction_energy_eV": {"rev-vdW-DF2": -0.18, "r²SCAN+rVV10": -0.19, "optB88-vdW": -0.08, "RPBE": -0.41, "range": "0.33 eV, 153% of their mean size (0.11 eV without RPBE)", "signs": "agree"}, "rates": {"about": "By transition-state theory, at kT/h over the highest in free energy of the top and the two sides, with no tunnelling, diffusion or count of equivalent paths. Where two fragments meet, a constant is per site, and is to be multiplied by both coverages. The adsorbate's atoms vibrate harmonically on a rigid slab, with imaginary modes and those under 50 cm⁻¹ raised to that, which understates the entropy of what is loosely bound.", "°C": [200, 300, 400], "forward": {"rev-vdW-DF2_zero_point_change_to_the_top_eV": 0.02, "rev-vdW-DF2_prefactor_over_the_top_at_300_°C_per_s": "1.5e+13", "log10_rate_constant_per_s": {"rev-vdW-DF2": [6.3, 7.5, 8.4], "r²SCAN+rVV10": [5.5, 6.8, 7.8], "optB88-vdW": [6.5, 7.7, 8.5], "RPBE": [7.1, 8.2, 9.0], "range": [1.6, 1.4, 1.2], "range_without_RPBE": [1.0, 0.9, 0.7]}}, "backward": {"rev-vdW-DF2_zero_point_change_to_the_top_eV": 0.0, "rev-vdW-DF2_prefactor_over_the_top_at_300_°C_per_s": "4.0e+12", "log10_rate_constant_per_s": {"rev-vdW-DF2": [4.1, 5.6, 6.6], "r²SCAN+rVV10": [3.2, 4.8, 6.0], "optB88-vdW": [5.3, 6.6, 7.5], "RPBE": [2.5, 4.3, 5.5], "range": [2.8, 2.3, 2.0], "range_without_RPBE": [2.1, 1.8, 1.5]}}, "from_the_gas": {"about": "Of an ideal gas that is trapped at every collision, and then either leaves or takes this step, on 15 sites a nm².", "collisions_per_site_and_s_at_10_Pa": [5600.0, 5100.0, 4700.0], "log10_chance_per_collision": {"rev-vdW-DF2": [0.0, 0.0, 0.0], "r²SCAN+rVV10": [0.0, 0.0, 0.0], "optB88-vdW": [0.0, 0.0, 0.0], "RPBE": [-6.7, -7.0, -7.2], "range": [6.7, 7.0, 7.2], "range_without_RPBE": [0.0, 0.0, 0.0]}}}, "in_rev-vdW-DF2": {"apart": {"Al(CH3CH(CH2)CH3)2(Cp)*": "Al to 1 Al and 2 Ru; C to 1 Ru (×6); H to 1 Ru (×2)", "Al(CH3CH(CH2)CH3)(Cp)*": "Al to 2 Al and 2 Ru; C to 1 Al; C to 1 Ru (×4)", "CH3CH(CH2)CH3*": "C to 1 Al and 2 Ru; H to 1 Ru (×2); C to 1 Ru"}, "along_the_path": {"before": {"eV_against_the_top_on_the_structures_mesh": -0.36, "parting_Al1–C15_Å": 2.02, "bonded": "Al to 1 Al and 2 Ru; C to 1 Al; C to 1 Ru (×4)"}, "top": {"eV_against_the_top_on_the_structures_mesh": 0.0, "parting_Al1–C15_Å": 2.51, "bonded": "Al to 1 Al and 2 Ru; C to 1 Ru (×5)"}, "after": {"eV_against_the_top_on_the_structures_mesh": -0.1, "parting_Al1–C15_Å": 3.04, "bonded": "Al to 1 Al and 2 Ru; C to 2 Ru; H to 1 Ru; C to 1 Ru (×4)"}}, "at_the_top": {"bonds_to_the_slab_Å": {"Al1–Ru(s)": [2.44, 2.67], "Al1–Al(s)": [2.6], "C15–Ru(s)": [2.29], "C30–Ru(s)": [2.28], "C32–Ru(s)": [2.22], "C34–Ru(s)": [2.28], "C36–Ru(s)": [2.23]}, "own_bonds_Å": {"Al1–C2": 1.99, "C2–H3": 1.16, "C2–C5": 1.54, "C5–C7": 1.53, "C5–C11": 1.53, "Al1–C15": 2.51, "C15–C18": 1.56, "C18–C20": 1.53, "C18–C24": 1.53, "Al1–C28": 2.08, "C28–C30": 1.53, "C30–C32": 1.44, "C32–C34": 1.49, "C28–C36": 1.52, "C34–C36": 1.44}, "bader_charge_e": -0.22, "bader_charges_e": {"Al1": 2.05, "C2": -0.68, "C5": 0.09, "C7": 0.02, "C11": 0.01, "C15": -0.36, "C18": 0.06, "C20": 0.03, "C24": 0.02, "C28": -0.61, "C30": -0.15, "C32": -0.15, "C34": -0.19, "C36": -0.13}, "work_function_eV": {"clean": 4.91, "with_it": 4.13}, "d_band_centre_of_the_bonded_atoms_when_clean_eV": -0.83, "largest_move_of_a_slab_atom_Å": 0.21, "wavenumbers_cm-1": "108i 46 51 55 69 79 92 112 120 134 139 156 182 206 217 241 245 261 270 287 303 315 326 359 375 379 394 400 413 521 532 555 577 585 610 723 732 784 787 789 804 866 883 892 896 911 915 921 936 948 950 954 983 995 1014 1033 1039 1055 1061 1137 1142 1143 1162 1171 1186 1200 1218 1256 1266 1280 1292 1304 1321 1324 1332 1336 1339 1347 1361 1367 1408 1422 1429 1430 1439 1445 1445 1451 2303 2493 2765 2793 2819 2876 2910 2919 2922 2929 2933 2950 2980 2984 2991 2997 3000 3004 3005 3053 3060 3073 3107", "structure_Å": "Al1 0.00 0.00 2.02; C2 -0.83 -1.62 2.83; H3 -1.29 -2.27 1.98; H4 -1.75 -1.24 3.31; C5 -0.16 -2.63 3.79; H6 0.09 -2.06 4.71; C7 -1.13 -3.75 4.17; H8 -2.06 -3.34 4.60; H9 -0.68 -4.43 4.91; H10 -1.40 -4.34 3.28; C11 1.15 -3.22 3.26; H12 1.63 -3.86 4.02; H13 1.87 -2.46 2.95; H14 0.96 -3.87 2.38; C15 2.45 0.50 2.22; H16 3.38 1.10 1.97; H17 2.85 -0.50 2.44; C18 2.01 1.13 3.58; H19 0.91 1.04 3.78; C20 2.70 0.39 4.73; H21 2.44 0.83 5.71; H22 3.80 0.46 4.61; H23 2.43 -0.67 4.75; C24 2.33 2.63 3.63; H25 1.91 3.10 4.53; H26 3.43 2.76 3.65; H27 1.96 3.16 2.75; C28 -1.25 1.59 2.52; H29 -1.18 1.46 3.63; C30 -2.74 1.52 2.21; H31 -3.33 0.71 2.66; C32 -3.27 2.85 2.13; H33 -4.23 3.14 2.56; C34 -2.13 3.79 2.11; H35 -2.23 4.81 2.51; C36 -0.91 3.04 2.22; H37 -0.04 3.49 2.70; Al(s) -1.05 1.14 -0.08; Ru(s) 1.52 0.30 0.14; Ru(s) -1.05 -1.53 0.10; Ru(s) -3.49 1.97 0.11; Ru(s) -1.05 3.73 0.11"}}, "notes": ["Whatever has over nine atoms other than H is in a wider cell than the rest. Each energy is taken against its own cell's clean slab.", "No barrier was sought between the gas and its adsorbed state."], "doubts": ["Some of these results are doubtful; see the notes after them."], "notes_on_the_results": {"doubts": ["Al(CH3CH(CH2)CH3)2(Cp)* has a ring that lies on the slab, and holds its Al by only one carbon, so it's well on the way to splitting.", "Al(CH3CH(CH2)CH3)(Cp)* has a ring that lies on the slab, and holds its Al by only one carbon, so it's well on the way to splitting."]}, "run_times": ["a search for a fragment's poses with the learned potential PET-MAD (149 atoms): 1,836 s on 16 vCPUs (Intel Xeon).", "a search for a step's saddles with the learned potential PET-MAD (149 atoms): 1,646 s on 16 vCPUs (AMD EPYC).", "rev-vdW-DF2 search for a saddle and its ends in our DFT code, with the learned potential PET-MAD choosing the steps, 2 runs (149 atoms): 662 to 1,489 s each on 16 vCPUs (AMD EPYC, Intel Xeon).", "rev-vdW-DF2 relaxation of a slab in our DFT code (112 atoms): 59 s on 16 vCPUs (Intel Xeon).", "rev-vdW-DF2 single point on a slab in our DFT code, with a search for lower electronic states, 3 runs (112 to 149 atoms): 43 to 1,091 s each on 16 vCPUs (AMD EPYC, Intel Xeon).", "r²SCAN+rVV10 single point on a slab in our DFT code, with a search for lower electronic states, 2 runs (112 to 149 atoms): 177 to 469 s each on 16 vCPUs (AMD EPYC).", "optB88-vdW single point on a slab in our DFT code, with a search for lower electronic states, 2 runs (112 to 149 atoms): 93 to 302 s each on 16 vCPUs (AMD EPYC, Intel Xeon).", "RPBE single point on a slab in our DFT code, with a search for lower electronic states, 2 runs (112 to 149 atoms): 69 to 128 s each on 16 vCPUs (AMD EPYC, Intel Xeon).", "searches for saddles and their ends with a learned potential, and not DFT (149 atoms): 30 s on one shared H100.", "rev-vdW-DF2 force constants of an adsorbate by finite differences in our DFT code, 7 runs (149 atoms): 799 to 1,647 s each on 16 vCPUs (AMD EPYC, Intel Xeon)."]}